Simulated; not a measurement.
{"property": "XPS core-level shifts at a defect", "host": "silicon", "formula": "Si", "space_group": "Fd-3m", "defect": "Se on a site of Si next to an interstitial O", "symbol": "Se_Si–O_i(+2)", "charge": 2, "series": ["Core-level shifts of Se in silicon", "Core-level shifts of O in silicon", "Core-level shifts of the host's atoms around a guest on a site of Si next to an interstitial O in silicon"], "method": "Every value is calculated by DFT, and not measured, in the plane-wave PAW program VASP 6.6.1. The cell has 216 sites, on a lattice from r²SCAN in our DFT code, with one mean-value k-point, a cutoff of 410 eV and the PAW files O, Se_GW and Si_GW. The start is the lowest state of this charge in an earlier search of many sites, shapes and spins, in r²SCAN and HSE06. Its relaxation is in the meta-GGA r²SCAN, as a closed shell. That state's bonds, charges and core levels are used to choose at most three atoms, within 5.5 Å of the defect. On that structure, r²SCAN, the screened hybrid HSE06 and the GGA PBEsol give each one's binding energy as the difference of two total energies (ΔSCF), without and with a whole core hole. Its electron leaves the cell, the valence electrons relax, and the atoms and the other core electrons are held. The hole has no spin, and there is no spin–orbit coupling. Such an energy holds a constant of the PAW file, so only its shift is given, from a reference in the same supercell. Our own code aligns each cell with the perfect one by its far atoms' core levels, and takes out the potential of a charged defect's images, as Kumagai and Oba's point charges (Phys. Rev. B 89, 195205) in the crystal's calculated static permittivity. The warm-ups start from neutral atoms' density, which in a charged cell draws a harmless warning from VASP's mixer (BRMIX).", "definitions": "A positive shift is to a higher binding energy. It's that between two peaks of one sample, with one Fermi level, in the limit of few defects. A defect that moves the Fermi level also moves all the peaks together, which isn't counted. A charged defect's own potential is counted, with no screening by free carriers or by a nearby defect of the other sign. The initial-state part is from the Kohn–Sham core level in the ground state, and the screening part is the rest, which is negative where the electrons screen the hole better than at the reference. The final state is the one that an SCF with a closed shell reached, and there are no satellites, widths or intensities. Few atoms lie beside a dilute defect, so a shift doesn't show that its peak could be seen. A small v is a vacancy.", "lab_check": "This method missed its lab check, whose mark was a mean miss of 25%. On 36 shifts of a host's atom with one or two known bonds changed, r²SCAN's mean miss was 0.63 eV, or 56% of the measured shifts' mean size (59% in HSE06 and 52% in PBEsol). Of the 34 that were measured at 0.3 eV or more, it gave 33 the right sign and 1 almost no shift, but it gave the smaller shift of Si–H in silicon the wrong sign. All are lines of O, C, Si, Ge or As, so no metal's line was checked, and none was measured at a lone defect in a bulk crystal. They are of the same bond at a surface, at an interface or in a film, where its strain, screening and charge differ. Our shift was too large in 13 of the 14 where our defect was charged (mostly O–H), and too small in 15 of the 22 where it was neutral. On 6 shifts between two forms of a guest, mostly in heavily doped or implanted samples, r²SCAN's mean miss was 2.55 eV (89%), with every sign right. Most of that miss is from two shifts in SiO₂ between forms of opposite charge, which it made about 2.5 times too large.", "known_error": "In our tests in r²SCAN, a cell about twice as large moved 35 shifts at 16 charged defects by a mean 0.02 eV (1.5% of their mean size) and at most 0.08, and 12 shifts at 6 neutral ones by a mean 0.04 eV (6%) and at most 0.15, at a deep defect in silicon. A cutoff of 600 eV with harder PAW files for the light elements moved 20 shifts by a mean 0.01 eV (0.7%). Like atoms' core levels in the perfect cells differ by up to 0.04 eV, and mostly by under 0.01, so a shift of under 0.1 eV means little. Searching 61 defects again, with three times the random moves, found a lower state at 7 of their 183 stable charges (4%).", "notes": ["With one k-point, atoms that should be alike beside a deep defect in silicon can differ in their places and shifts, and the most shifted of them is the one given. ", "In our tests on a few gas molecules, the frozen core of this PAW file for Si made Si 2p shifts about 10% larger than all-electron ΔSCF's in PySCF with bonds to F or Cl, and about 20% with bonds to O."], "lines": [{"line": "Se 3d", "atom": "Se1", "which": "the defect's own Se", "neighbours_in_r²SCAN": "4 Si at 2.43 to 2.53 Å and 1 O at 2.92 Å", "against": "the line of Se_Si(0) in the same crystal", "note": "With the hole the lowest empty level lies only 0.10 eV in PBEsol above the highest filled one, at this k-point. So some charge may have fallen towards that hole, or another final state may lie close by, and this shift is less sure. With the hole in the reference the far atoms feel only part of the charge that they do of a hole in the perfect crystal (64% in r²SCAN, 73% in HSE06 and 61% in PBEsol). So some charge may have fallen towards that hole, or another final state may lie close by, and this shift is less sure.", "shift_eV": {"r²SCAN": 1.26, "HSE06": 1.33, "PBEsol": 1.13}, "agreement_between_methods": "The three methods agree on the sign. They span 0.20 eV, or 16% of their mean size.", "parts_in_r²SCAN_eV": {"initial_state": 1.1, "screening": 0.16}, "alignment_and_images_included_in_r²SCAN_eV": 0.42, "reference_sites_in_r²SCAN": [{"neighbours": "4 Si at 2.51 to 2.56 Å"}]}, {"line": "O 1s", "atom": "O2", "which": "the defect's own O", "neighbours_in_r²SCAN": "2 Si at 1.60 to 1.64 Å", "against": "the line of O_i(0) in the same crystal", "shift_eV": {"r²SCAN": 0.98, "HSE06": 1.01, "PBEsol": 0.91}, "agreement_between_methods": "The three methods agree on the sign. They span 0.10 eV, or 10% of their mean size.", "parts_in_r²SCAN_eV": {"initial_state": 0.98, "screening": 0.0}, "alignment_and_images_included_in_r²SCAN_eV": 0.42, "reference_sites_in_r²SCAN": [{"neighbours": "2 Si at 1.61 Å"}]}, {"line": "Si 2p", "atom": "Si3", "which": "the Si whose bonds the defect changes most, or one of several such, which is on or near a site of its own, 1.6 Å from the nearest part of the defect", "neighbours_in_r²SCAN": "1 O at 1.60 Å, 2 Si at 2.32 Å and 1 Se at 2.48 Å", "against": "the line of Si in the perfect crystal", "note": "With the hole the lowest empty level lies only 0.13 eV in r²SCAN and 0.07 eV in PBEsol above the highest filled one, at this k-point, and the far atoms feel only part of the charge that they do of a hole in the perfect crystal (68% in PBEsol). So some charge may have fallen towards that hole, or another final state may lie close by, and this shift is less sure.", "shift_eV": {"r²SCAN": 2.1, "HSE06": 2.19, "PBEsol": 1.87}, "agreement_between_methods": "The three methods agree on the sign. They span 0.32 eV, or 16% of their mean size.", "parts_in_r²SCAN_eV": {"initial_state": 1.81, "screening": 0.29}, "alignment_and_images_included_in_r²SCAN_eV": 0.44, "reference_sites_in_r²SCAN": [{"neighbours": "4 Si at 2.36 Å"}]}], "structure_in_r²SCAN": {"shape": "One Se lies on a 4-fold site of Si, with 4 Si at 2.43 to 2.53 Å and 1 O at 2.92 Å. One O lies between the sites, with 2 Si at 1.60 to 1.64 Å. Those two atoms are 2.92 Å apart. Of the host's other atoms, these have drawn apart: Si–Si from 2.36 to 3.17 Å.", "largest_force_eV_per_Å": 0.02, "triplet_above_the_closed_shell_at_this_structure_and_k_point_eV": 0.76, "nearest_and_most_shifted_atoms": {"columns": "atom, x, y and z (Å from the defect's middle), and initial-state shift (eV; O 1s, Se 3d and Si 2p) from its own site in the perfect crystal, or for one of the defect's own atoms from its reference", "rows": ["Se1 1.022 0.210 -1.019 +1.10", "O2 -1.022 -0.210 1.019 +0.98", "Si3 -0.294 -1.433 0.297 +1.81", "Si4 -2.055 0.526 2.057 +0.87", "Si5 2.416 -1.217 -2.412 +1.41", "Si6 2.336 1.701 0.552 +1.54", "Si7 -0.549 1.701 -2.333 +1.54", "Si8 -3.319 1.729 0.520 +0.30", "Si9 -0.517 1.729 3.322 +0.30", "Si10 -1.830 -2.566 -1.024 +0.53", "Si11 1.027 -2.565 1.833 +0.53", "Si12 -3.254 -1.075 3.257 +0.27", "Si13 3.677 0.291 -3.673 +0.56", "Si14 0.886 -2.494 -3.665 +0.62", "Si15 3.668 -2.494 -0.883 +0.62", "Si16 -1.849 2.989 -0.831 +0.67", "Si17 0.834 2.989 1.852 +0.68", "Si18 3.631 3.003 -0.924 +0.64"]}, "references": {"O_i(0)": "One O lies between the sites, with 2 Si at 1.61 Å. Of the host's other atoms, these have drawn apart: Si–Si from 2.36 to 3.21 Å.", "Se_Si(0)": "One Se lies on a 4-fold site of Si, with 4 Si at 2.51 to 2.56 Å."}, "primitive_cell_Å": ["0.0000 2.7221 -2.7221", "-2.7221 -2.7221 0.0000", "0.0000 2.7221 2.7221"], "supercell_matrix": [[-3, -6, -3], [-3, 0, 3], [-3, 0, -3]], "nearest_image_Å": 16.3}, "run_times": ["r²SCAN relaxation in VASP, with core levels and a triplet's single point, 2 runs (216 to 217 atoms): 861 to 2,244 s each on 16 vCPUs (AMD EPYC).", "r²SCAN relaxation of the perfect cell in VASP, with core levels and Bader charges (216 atoms): 645 s on 16 vCPUs (AMD EPYC).", "r²SCAN relaxation in VASP, with core levels, a triplet's single point and Bader charges (217 atoms): 2,161 s on 16 vCPUs (AMD EPYC).", "r²SCAN single point in VASP, and its Bader charges in critic2 (216 atoms): 600 s on 16 vCPUs (AMD EPYC).", "r²SCAN single points without a core hole and with each, in VASP, from a semilocal warm-up, 4 runs (216 to 217 atoms): 970 to 3,828 s each on 16 vCPUs (AMD EPYC, Intel Xeon).", "HSE06 single point without a core hole, in VASP, from a semilocal warm-up, 4 runs (216 to 217 atoms): 1,367 to 2,695 s each on 16 vCPUs (AMD EPYC, Intel Xeon).", "HSE06 single point with a core hole, in VASP, from a semilocal warm-up, 6 runs (216 to 217 atoms): 1,311 to 2,123 s each on 16 vCPUs (AMD EPYC).", "PBEsol single points without a core hole and with each, in VASP, from a semilocal warm-up, 4 runs (216 to 217 atoms): 415 to 1,022 s each on 16 vCPUs (AMD EPYC).", "PBEsol single point without a core hole, in VASP, from a semilocal warm-up (216 atoms): 205 s on 16 vCPUs (AMD EPYC)."]}